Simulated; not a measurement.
{"formula": "ScAu2Zn2Ga", "space_group": "P-3m1", "property": "electric field gradients and quadrupole couplings", "method": {"name": "r²SCAN", "program": "dft", "known_error": "These runs use's own PAW data, which differ from the ground state's."}, "notes": ["The gradients are for atoms at rest. Vzz is the tensor's principal value of largest size. A coupling is the size of eQVzz/h, for the isotope's tabulated quadrupole moment Q (Stone, IAEA, INDC(NDS)-0833, 2021).", "Spin–orbit coupling is left out, which can move the gradients at and beside Au. In our tests it moved some heavy elements' by next to nothing, and Bi's in Bi₂Se₃ by over half."], "caution": "Some of these results are doubtful; see the notes after them.", "structure": {"cell": {"a": 4.488, "c": 5.816}, "sites": [["Sc", "1a", 0, 0, 0], ["Au", "2d", "1/3", "2/3", 0.2466], ["Zn", "2d", "1/3", "2/3", 0.7423], ["Ga", "1b", 0, 0, 0.5]], "relaxed_in": "r²SCAN", "starting_structure": "a calculated one from the Alexandria database"}, "values": {"sites": {"Sc": {"Vzz_1e21_V_per_m2": -2.15, "asymmetry": 0.0, "isotope": "45Sc", "quadrupole_coupling_size_MHz": 11.5, "highest_NQR_line_MHz": 2.46}, "Au": {"Vzz_1e21_V_per_m2": 17.5, "asymmetry": 0.0, "Vzz_axis": "along c (towards a neighbouring Zn)", "isotope": "197Au", "quadrupole_coupling_size_MHz": 232, "highest_NQR_line_MHz": 116}, "Zn": {"Vzz_1e21_V_per_m2": 5.47, "asymmetry": 0.0, "isotope": "67Zn", "quadrupole_coupling_size_MHz": 16.1, "highest_NQR_line_MHz": 4.84}, "Ga": {"Vzz_1e21_V_per_m2": -9.39, "asymmetry": 0.0, "isotope": "69Ga", "quadrupole_coupling_size_MHz": 38.8, "highest_NQR_line_MHz": 19.4}}}, "ground_state": {"method": "r²SCAN", "program": "dft", "energy_above_hull_meV_per_atom": 66, "magnetic_order": "none"}, "notes_on_the_results": {"notes": ["By Löwdin's projections in the DFT code, Au's d orbitals hold 9.68 electrons, and dxy + dx²−y² − (dxz + dyz)/2 − dz² is −0.04, with z along the axis of Vzz. These counts move charge from anions to cations, so they compare only between sites with like neighbours, and to about 0.03 electron. A positive imbalance makes Vzz more positive, but uneven p orbitals, which aren't counted, often outweigh it.", "The gradient at Au is less sure than the known error says. Those of linear gold(I) were 11 to 38% too small, and those of square-planar gold(III) up to 1.9 mm/s off, most of all where the measured one is near zero.", "At Sc, Zn and Ga, a coarser mesh of k-points may change the gradient by up to a quarter, or by 0.04 × 10²¹ V/m² where it is small."]}, "run_times": {"this_property": ["r²SCAN single point with electric field gradients (6 atoms, 3,888 k-points): 75 s on 4 vCPUs (Intel Xeon).", "r²SCAN single point with electric field gradients on a coarser k-mesh as a check (6 atoms, 2,112 k-points): 47 s on 4 vCPUs (Intel Xeon).", "r²SCAN single point (6 atoms, 972 k-points): 22 s on 4 vCPUs (AMD EPYC).", "Together these used 9.6 vCPU-minutes."]}}